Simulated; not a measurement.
{"formula": "CdV2O6", "space_group": "C2/m", "property": "point defect", "of": {"defect": "F on O's site", "site": ["O", "4i", 0.3338, 0, 0.8706]}, "method": {"name": "r²SCAN supercell at one k-point, searched from several starting structures in PBEsol, corrected for its size, and set against HSE06's band edges", "program": "VASP 6.6.1, with our DFT code for the band edges and the permittivity, and pydefect 0.10.1 for the correction"}, "notes": ["Only the nearest neighbours are listed, so longer bonds may be left out. In such a compound of V, HSE06's gap may be too wide as well as too narrow, and the levels' depths err with it. The edges' error also passes into the formation energies of charged states, and of those with a shallow or localised carrier.", "The remaining notes are on the crystal's structure and ground state.", "In our tests on thirteen oxides of pentavalent V, the gap in r²SCAN was from 13% narrower than the measured one to 30% wider, and more often wider."], "caution": "Some of these results are doubtful; see the notes after them.", "structure": {"cell": {"a": 9.403, "b": 3.538, "c": 6.979, "beta": 112.48}, "sites": [["Cd", "2a", 0, 0, 0], ["V", "4i", 0.1863, 0, 0.6398], ["O", "4i", 0.0298, 0, 0.6976], ["O", "4i", 0.3051, 0, 0.4361], ["O", "4i", 0.3338, 0, 0.8706]], "relaxed_in": "r²SCAN", "starting_structure": "a measured one from the Crystallography Open Database"}, "values": {"host_band_gap_eV": 3.69, "stable_charges": [1, 0], "further_charges_may_be_stable": true, "transition_levels": [{"charges": "+1/0", "above_valence_band_eV": 2.36, "below_conduction_band_eV": 1.33}], "formation_energy_with_fermi_level_at_valence_band_top_eV": {"+1": -2.23, "0": 0.13}, "formation_energy_with_fermi_level_in_mid_gap_eV": -0.39, "growth_for_these_energies": {"favours_the_defect": "most", "chemical_potentials_from_elements_at_0_K_eV": {"F": -3.0, "O": -1.69}, "in_equilibrium_with": ["solid Cd₂V₂O₇ from the Materials Project", "solid CdF₂ from the Materials Project", "solid V₆O₁₃ from the Materials Project"]}, "unpaired_electrons": {"+1": 0, "0": 1}, "capture_of_a_carrier": {"charge_before": 0, "captures": "hole", "zero_phonon_line_eV": 2.36, "relaxation_energy_eV": 0.45, "mean_phonon_energy_meV": 91, "huang_rhys_factor": 4.9, "classical_barrier_to_nonradiative_capture_eV": 2.04, "emission_peak_if_radiative_eV": 1.91, "emission_width_at_300_K_eV": 0.49}}, "ground_state": {"method": "r²SCAN", "program": "our DFT code", "energy_above_hull_meV_per_atom": 0, "magnetic_order": "none"}, "notes_on_the_results": {"notes": ["Charges from +1 to −1 were calculated, in a supercell of 72 atoms whose images lie 9.9 Å apart. There, at one mean-value k-point, away from Γ, VASP relaxed eleven defect structures with PBEsol, and then, with r²SCAN, the best at each charge that the defect held. A relaxation stops, often at its first step in the second functional, once it is predicted to gain under 4 meV more in the first or 8 meV in the second, and that gain is counted. One that runs out of steps may have up to 50 meV left. The size correction (after Kumagai and Oba) uses a static permittivity of 9 to 27 by axis. Of three sites it is on the one that is lowest at a charge of +1, by 0.08 and 0.25 eV in PBEsol. Its other charges were started only there, and on another site its levels may differ.", "Aligned by the mean electrostatic potential, HSE06's valence-band top lies 0.65 eV below r²SCAN's, and its conduction-band bottom 0.52 eV above r²SCAN's, whose gap is 2.52 eV with the supercell's settings. Unless it is said below, a deep level stays put while those edges move, so its depth changes by that edge's shift.", "At a charge of +1, it has 1 V at 2.00 Å and 2 Cd at 2.33 Å, where O had 1 V at 1.68 Å and 2 Cd at 2.30 Å. At a charge of 0, with one unpaired electron and 72% of the atoms' spin on two V, it has 1 V at 2.04 Å and 2 Cd at 2.30 Å, where O had 1 V at 1.68 Å and 2 Cd at 2.30 Å.", "At a charge of 0 the defect can capture a hole from the valence-band top, which frees 2.36 eV. The atoms then move, by 0.9 amu^½ Å in mass-weighted distance, and give 0.45 eV to phonons, so the emission peaks at 1.91 eV. Of that relaxation, 0.21 eV is the correction for the cell's size, mostly for the ions' polarisation beyond it. The motion and its forces are only those within the cell. By the forces that set off that motion, the phonons' mean energy is 91 meV, and so the Huang–Rhys factor is 4.9. That makes the band 0.47 eV wide at half its height in the cold, and 0.49 eV at 300 K. The two states' parabolas cross 2.0 eV up, which is the classical barrier to capture without light. Any error in HSE06's gap passes into these energies. Stiff modes rule the phonons' mean energy, so the Huang–Rhys factor is a lower bound. In our tests in GaN, this method's emission peaks were 0.15 to 0.9 eV too low.", "At a charge of −1 the extra electrons spread widely from each of the search's usual starting structures that settled in PBEsol, whose conduction band lies too low. So three distorted starting structures were relaxed again at a k-point where that band lies 0.08 eV higher. None gave a settled structure with those electrons localised in the gap. A DX centre isn't ruled out.", "F₂ and O₂ are taken as no richer than at 1000 K and 1 bar, and all else is at 0 K. With the Fermi level less than 2.23 eV above the valence-band top its energy is below zero, so it would form until it had pushed the Fermi level back. The supercell's shape and volume were held, and the strain around this F reaches its images, so the formation energies may be too high or too low.", "Another form of this crystal is 1 meV per atom lower, so this one may be unstable to a distortion that this supercell can't hold."], "on_the_method": {"known_error": "Twenty donors' levels were 0.15 eV from measured ones on average, but the seven deeper than 0.1 eV were 0.4 off and the worst 1.4; formation energies were 0.5 eV off for Schottky and Frenkel pairs, nearly all in halides, and a like calculation of neutral oxygen vacancies was 0.8 eV off."}}, "run_times": {"this_property": ["Our DFT code, r²SCAN single point (9 atoms, 100 k-points): 6 s on 4 vCPUs (Intel Xeon 6975P-C).", "Our DFT code, HSE06 single point with band energies (9 atoms, 100 k-points, bands at 6 k-points): 36 s on 16 vCPUs (AMD EPYC).", "Our DFT code, r²SCAN single point with band energies (9 atoms, 225 k-points, bands at 4 k-points): 15 s on 4 vCPUs (Intel Xeon Platinum 8259CL).", "Our DFT code, r²SCAN DFPT Γ-point phonons, permittivity and Born charges with their ground state (9 atoms, 144 k-points, further k-points of its own for the field's response): 14 s on 16 vCPUs (AMD EPYC).", "pydefect, finite-size charge corrections, 15 runs: 2 to 3 s each on 4 vCPUs (AMD EPYC), summing to 32 s.", "Its runs, timed or not, include those on the perfect crystal, and any on an element, but not those behind its hull of competing phases."]}}